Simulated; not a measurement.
{"formula": "Mo2NiB2", "space_group": "P4/mbm", "property": "orbital make-up of the electronic states", "method": {"name": "r²SCAN, with Löwdin's projections of the states", "program": "our DFT code", "known_error": "In our tests on 61 crystals, our DFT code and VASP agreed within 0.05 eV on a centre and 1 point on a share nine times in ten, but another choice of orbitals often changes a share by 10 to 60% of itself, and typically moves a centre by 0.1 eV, or by 0.3 for an early metal's d and 0.7 for a metal's p."}, "notes": ["Our DFT code projects the states on free atoms' orbitals, made orthogonal by Löwdin's method, and our own script averages over energy, so counts and shares are approximate.", "A shell's centre is the mean energy of the middle 80% of its filled states, over all its element's atoms, and its marks are the means around their 10% and 90% points. Its count includes its share of the bonds, so a formally empty shell has one too.", "Energies are from the Fermi level, and states are counted down to −12 eV, or −17 for Mo 4d and B 2p. A shell may have gaps between its marks, so its centre is a mean and needn't be a level. Weight in a distant band can pull a mark far out, and the centre too.", "Densities of states are of both spins, and are converged to about 5%, except beside narrow peaks and in dips. Those at the Fermi level are averaged over about 0.1 eV, so beside a steep edge they take in its tail.", "The rest of the states lies in shells that aren't named, such as most elements' outer s, or in no orbital, as between the atoms. Most metals' empty p shells aren't projected on, so their neighbours' counts and shares take in part of that weight."], "structure": {"cell": {"a": 5.673, "c": 3.192}, "sites": [["Mo", "4g", 0.1784, 0.6784, 0], ["Ni", "2b", 0, 0, 0.5], ["B", "4h", 0.3877, 0.8877, 0.5]], "relaxed_in": "r²SCAN", "starting_structure": "a calculated one from the Alexandria database"}, "values": {"filled_shells": {"Mo 4d": {"electrons_per_atom": 5.2, "centre_eV": -3.61, "lower_mark_eV": -7.4, "upper_mark_eV": -0.8}, "Ni 3d": {"electrons_per_atom": 8.7, "centre_eV": -2.65, "lower_mark_eV": -4.6, "upper_mark_eV": -1.0}, "B 2p": {"electrons_per_atom": 2.5, "centre_eV": -4.88, "lower_mark_eV": -8.3, "upper_mark_eV": -2.4}}, "states_at_the_fermi_level_per_eV_per_atom": 0.39, "mean_states_per_eV_per_atom_in_ranges_from_the_fermi_level": {"−1.5 to 0 eV": 0.68, "−0.3 to 0 eV": 0.32, "0 to 0.3 eV": 0.53, "0 to 1.5 eV": 0.56}, "shares_at_the_fermi_level_percent": {"Mo 4d": 66, "Ni 3d": 24, "B 2p": 7, "the rest": 3}, "states_at_the_fermi_level_per_eV_per_atom_of_its_element": {"Mo 4d": 0.64, "Ni 3d": 0.47, "B 2p": 0.07}}, "ground_state": {"method": "r²SCAN", "program": "our DFT code", "energy_above_hull_meV_per_atom": 65, "magnetic_order": "none"}, "notes_on_the_results": {"notes": ["Within 1.5 eV of the Fermi level the density of states, per eV and atom and averaged over about 0.1 eV, is highest (1.65) at −1.10 eV. It stays above half of that from −1.28 to −0.93 eV. Within 1.5 eV of the Fermi level it is lowest (0.30) at −0.20 eV.", "The remaining notes are on the crystal's structure and ground state.", "The crystal lies 65 meV per atom above another structure of this formula, a measured one (COD 1510766) in space group Immm."]}, "run_times": {"this_property": ["Our DFT code, r²SCAN single point with density of states (10 atoms, 396 k-points, 3,024-point k-mesh for the density of states): 24 s on 16 vCPUs (Intel Xeon)."]}}